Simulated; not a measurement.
{"film": "amorphous Zn₂SiO₄", "guest": "Ru", "charge": "0", "method": "Plane-wave PAW DFT in our DFT code, at Γ, in fixed periodic cells with one added atom of the guest. Many starts were proposed by a learned potential, and r²SCAN found every structure here, with a cutoff of 330 eV, coarse grids and a held total spin. Energies are single points at those structures, with a free spin and the program's search for lower electronic states, in r²SCAN, r²SCAN+rVV10 and PBEsol at 570 eV, and in HSE06 and DD-PBE0 at 510 eV. (The cutoffs are smooth, and the program's warnings quote their upper ends, 10% higher.) Another method may prefer another site, spin or path than r²SCAN's. DD-PBE0 is PBE0 with 1/ε∞ of exact exchange, here 0.32. A full shell with a wide gap was tested for a magnetic state only in r²SCAN. There is no spin–orbit coupling, and no thermal or zero-point term. A cell's highest filled and lowest empty Kohn–Sham levels are given where they lie at the guest, shifted for its images, which can put them outside the gap.", "cells": "The film is modelled by 5 periodic cells, with no surface, which were chosen from 8 for a low energy and a wide gap. They were quenched from the melt, with springs to keep hot anions from pairing: 5 by the learned potential NEP89, under 1 GPa, at a median of about 8 K/ps. The learned potential PET-MAD-S 1.6 then annealed each briefly and kept whichever of 320 or more local disturbances lowered it, and r²SCAN+rVV10 relaxed it to zero stress. This record uses 2 of them.", "check_against_measurements": "This film and charge haven't been checked. In the method's main check, which it missed, singly charged ions' barriers in SiO₂ and As₂Se₃ were about a quarter too low. Six looser comparisons were from 56% too low to 31% too high, and four disputed or doubtful measurements were missed by factors of 2 to 9.", "known_errors": "Cells' barriers scatter by a median 21% of their mean. A missed chain leaves a barrier too high, and a missed site too low. Searched twice as hard from another seed, 11 barriers under 2.8 eV moved by a mean of 7% (37% at worst). Higher ones are usually too high: 11 moved by a mean of 12% (39% at worst), mostly downwards. The RPA, at r²SCAN's structures, differed from 113 full shells' barriers by a mean of 4%, and VASP's r²SCAN from 14 barriers by 1%. In cells four times as large, 9 barriers at charge +1 moved by a mean of 1.4%, and 3 other saddles weren't found again. Real films have rarer and deeper traps, and other defects, than a few small cells do.", "film_alone": {"atoms_in_a_cell": {"O": 64, "Si": 16, "Zn": 32}, "density_g_per_cm3": 4.56, "r²SCAN_permittivity_at_Γ_as_a_median_of_three_cells": {"static": 9.92, "optical": 3.15}, "gap_at_Γ_eV": {"r²SCAN": 2.85, "r²SCAN+rVV10": 2.79, "PBEsol": 2.27, "HSE06": 4.15, "DD-PBE0": 5.62}}, "definitions": "A cell's barrier is the highest top on the lowest chain of hops found that takes the guest from its lowest site to a site at least 10 Å away, and counts from the lowest site. The search, in r²SCAN, pulled the guest from the low sites in many directions, ran elastic bands between some of them, converged the saddles that mattered, and relaxed to both sides of each. The other methods were run only at the first site and r²SCAN's one or two highest tops, so they can miss their own highest. It's that atom's own barrier, with no field and no other defect. The charge is the whole cell's, and the barrier has no correction for its images. The film's strain energy is that of its atoms as they stand, with the guest taken away, over the untouched film. Its lasting change compares the last site with the first, each emptied and relaxed. Two of the film's atoms count as bonded up to 0.33 Å over their covalent radii's sum, unless both are Si, Ge, B or P and they share two or more N, O or C neighbours. A bond is listed as broken or made only if their distance also changes by over 0.5 Å, and a metal's contacts with metals, Si or Ge aren't listed.", "this_charge's_mean_energy_over_the_stablest_at_mid-gap_eV": {"r²SCAN": 1.67, "HSE06": 2.44}, "methods_spread_percent_of_r²SCAN's": 15, "methods_agree_on_the_cells'_order": true, "rates": {"about": "log₁₀ of the rate a second of such a move, from each method's mean barrier, with an assumed prefactor of 10¹³ a second, no field, and the film and the charge unchanged. An error of 0.2 eV is 1.5 powers of ten at 400 °C.", "100 °C": {"r²SCAN": -22.3, "r²SCAN+rVV10": -22.1, "PBEsol": -20.5, "HSE06": -24.8, "DD-PBE0": -25.9, "r²SCAN's_slowest_and_fastest_cells": [-22.4, -22.2]}, "400 °C": {"r²SCAN": -6.5, "r²SCAN+rVV10": -6.5, "PBEsol": -5.6, "HSE06": -8.0, "DD-PBE0": -8.6, "r²SCAN's_slowest_and_fastest_cells": [-6.6, -6.5]}}, "by_cell": {"cell 1": {"search": "12 paths that a learned potential proposed, 401 pulls and 23 bands met 272 sites and 68 converged saddles, in 21,784 force calls, of which the last 4,855 gained little or nothing.", "r²SCAN": {"lowest_site": {"film's_bonds_changed": {"broken": {"Zn–O": 4}, "made": {"Zn–O": 2}}, "neighbours_Å": "O 2.07, O 2.09, O 2.21, O 2.26, Zn 2.31, O 2.31", "guest's_Bader_charge_e": 0.61, "cell's_moment_μB": 0, "highest_filled_level": {"over_the_film's_valence_edge_eV": 2.12, "share_on_the_guest": 0.76}, "film's_strain_energy_eV": 2.91, "atoms_within_3.6_Å_of_the_guest_xyz": "O 0.91 -0.22 1.85; O -1.27 1.33 0.99; O 1.63 -1.39 -0.55; O -1.61 -0.02 -1.58; Zn 1.36 1.68 -0.82; O -1.34 -1.53 1.09; Zn -2.61 -0.02 0.61; Si -0.21 -1.42 2.28; Si -0.52 0.03 -2.74; Si 0.93 -2.37 -1.68; O 0.35 -1.36 -2.82; Zn -0.05 1.16 2.98; O 0.28 1.49 -2.82; Si -0.89 2.93 1.04; Si 3.16 -0.82 -0.86; O -0.11 -3.35 -0.98; O 3.58 0.23 0.29"}, "highest_top": {"distance_from_the_lowest_site_Å": 9.7, "film's_bonds_changed_since_then": {"broken": {"Zn–O": 9}, "made": {"Zn–O": 8}}, "neighbours_Å": "O 2.03, O 2.07, O 2.14, Zn 2.33, Zn 2.77", "guest's_Bader_charge_e": 0.34, "cell's_moment_μB": 0.0, "guest's_Hirshfeld_moment_μB": 0.06, "highest_filled_level": {"over_the_film's_valence_edge_eV": 1.9, "share_on_the_guest": 0.68}, "film's_strain_energy_eV": 3.07, "atoms_within_3.6_Å_of_the_guest_xyz": "O -0.20 -1.99 -0.34; O 0.85 1.35 -1.31; O -0.08 1.89 1.00; Zn 0.88 -0.53 2.09; Si -0.22 2.39 -0.56; Si -1.34 -1.74 -1.47; Zn -2.67 0.71 -0.20; O -1.04 -0.18 2.83; O -1.70 2.22 -1.18; Zn 2.71 1.15 -0.77; O -0.99 -0.81 -2.77; O -2.77 -1.24 -0.85; Zn -0.18 0.94 -3.23; Zn 1.61 2.53 1.80; O -0.03 -2.47 2.51"}, "hops": [{"top_eV": 1.76, "neighbours_at_the_top_Å": "O 2.10, O 2.21, Zn 2.35, O 2.37, O 2.47, O 2.71", "next_site_eV": 0.91, "neighbours_there_Å": "O 2.15, O 2.16, O 2.17, O 2.25, Zn 2.37, Zn 2.48, O 2.48", "guest_moves_Å": 2.1, "film's_largest_move_Å": 0.6, "lesser_sites_passed": 2}, {"top_eV": 2.34, "neighbours_at_the_top_Å": "O 2.01, O 2.06, O 2.18, O 2.42, Zn 2.42, Zn 2.58, O 2.66, Zn 2.71", "next_site_eV": 0.87, "neighbours_there_Å": "O 2.09, O 2.10, O 2.18, O 2.22, O 2.25, Si 2.48, Zn 2.48, Zn 2.55", "guest_moves_Å": 2.4, "film's_largest_move_Å": 1.6, "lesser_sites_passed": 4}, {"top_eV": 1.74, "top_is": "the highest point of a pull or a band, as no saddle converged", "neighbours_at_the_top_Å": "O 1.89, O 2.01, Zn 2.37, O 2.60, Zn 2.65", "next_site_eV": 0.16, "neighbours_there_Å": "O 2.11, O 2.18, O 2.18, O 2.21, Zn 2.49, O 2.66, Zn 2.73", "guest_moves_Å": 1.8, "film's_largest_move_Å": 1.5, "lesser_sites_passed": 1}, {"top_eV": 0.63, "neighbours_at_the_top_Å": "O 1.97, O 1.98, O 2.28, Zn 2.40, Zn 2.69", "next_site_eV": 0.37, "neighbours_there_Å": "O 2.12, O 2.15, O 2.17, O 2.23, O 2.24, Zn 2.40, Zn 2.85", "guest_moves_Å": 1.4, "film's_largest_move_Å": 1.0, "lesser_sites_passed": 1}, {"top_eV": 2.61, "neighbours_at_the_top_Å": "O 2.04, O 2.09, O 2.09, Zn 2.50, Zn 2.51, Zn 2.51, O 2.58", "next_site_eV": 1.35, "neighbours_there_Å": "O 2.04, O 2.10, O 2.13, Zn 2.31, O 2.32, Si 2.39, Zn 2.86", "guest_moves_Å": 5.3, "film's_largest_move_Å": 2.1, "lesser_sites_passed": 13}, {"top_eV": 2.62, "neighbours_at_the_top_Å": "O 2.03, O 2.07, O 2.14, Zn 2.33, Zn 2.77", "next_site_eV": 2.42, "neighbours_there_Å": "O 2.00, O 2.12, O 2.12, Zn 2.38, Zn 2.61", "guest_moves_Å": 1.3, "film's_largest_move_Å": 1.4}], "film's_bonds_changed_at_the_end": {"broken": {"Zn–O": 8}, "made": {"Zn–O": 7}}, "lasting_change_in_the_film_eV": 0.08}}, "cell 2": {"search": "7 paths that a learned potential proposed, 785 pulls (9 of them drawing together atoms of the film that had lost a bond) and 13 bands met 414 sites and 80 converged saddles, in 31,442 force calls, of which the last 4,141 gained little or nothing.", "r²SCAN": {"lowest_site": {"film's_bonds_changed": {"broken": {"Zn–O": 8, "Si–O": 1}, "made": {"Zn–O": 5, "Si–O": 1}}, "neighbours_Å": "O 2.06, O 2.18, O 2.19, O 2.24, Zn 2.46, Zn 2.48", "guest's_Bader_charge_e": 0.43, "cell's_moment_μB": 0, "highest_filled_level": {"over_the_film's_valence_edge_eV": 1.95, "share_on_the_guest": 0.75}, "film's_strain_energy_eV": 2.76, "atoms_within_3.6_Å_of_the_guest_xyz": "O 1.88 0.48 -0.70; O 0.29 0.07 2.16; O -1.73 -1.08 0.79; O 0.14 -0.13 -2.23; Zn 0.71 2.33 0.36; Zn -2.07 1.12 -0.78; Si 1.76 -0.36 -2.10; Si -1.02 -2.58 0.72; Zn 0.07 1.93 -2.20; Zn -1.66 -0.04 2.43; O 0.50 -2.71 1.29; Zn 1.59 -1.42 2.24; O -0.99 -2.93 -0.86; Zn 1.06 1.69 2.86; Zn 3.44 0.53 0.41; O -2.36 2.66 0.44; O 2.58 2.08 1.39"}, "highest_top": {"distance_from_the_lowest_site_Å": 6.1, "film's_bonds_changed_since_then": {"broken": {"Zn–O": 8}, "made": {"Zn–O": 12}}, "neighbours_Å": "O 2.04, O 2.04, O 2.14, O 2.19, Zn 2.56", "guest's_Bader_charge_e": 0.8, "cell's_moment_μB": 0.0, "guest's_Hirshfeld_moment_μB": 0.37, "film's_strain_energy_eV": 2.51, "atoms_within_3.6_Å_of_the_guest_xyz": "O -1.72 -1.02 -0.42; O 0.68 -1.92 -0.21; O 1.85 0.75 0.77; O 0.08 -0.52 2.12; Zn -1.25 1.19 -1.89; Si -0.88 -2.40 -0.39; Si 1.58 0.05 2.21; O -0.14 -0.34 -2.72; Zn 1.83 1.88 -0.85; O -1.78 2.29 -0.32; Zn -3.38 -0.59 0.52; O 2.10 1.08 -2.55; Si -0.68 3.41 0.12; O -0.21 3.09 1.65; O -2.44 -1.14 2.35; Si -1.07 -1.25 3.20"}, "hops": [{"top_eV": 2.4, "neighbours_at_the_top_Å": "O 1.96, O 1.99, Zn 2.38, Zn 2.45, O 2.58, Zn 3.16", "next_site_eV": 1.0, "neighbours_there_Å": "O 2.10, O 2.10, O 2.19, Zn 2.56, O 2.61, Zn 2.67", "guest_moves_Å": 4.5, "film's_largest_move_Å": 2.1, "lesser_sites_passed": 4}, {"top_eV": 1.8, "neighbours_at_the_top_Å": "O 2.14, O 2.17, O 2.22, O 2.40, Zn 2.41", "next_site_eV": 1.17, "neighbours_there_Å": "O 2.12, O 2.13, O 2.17, Zn 2.47, O 2.48, Zn 2.54", "guest_moves_Å": 0.3, "film's_largest_move_Å": 1.1, "lesser_sites_passed": 3}, {"top_eV": 1.97, "neighbours_at_the_top_Å": "O 2.12, O 2.14, O 2.15, O 2.28, Zn 2.37, Zn 2.38, O 2.61", "next_site_eV": 1.5, "neighbours_there_Å": "O 2.09, O 2.13, O 2.21, O 2.21, O 2.35, Zn 2.35, Zn 2.42", "guest_moves_Å": 1.4, "film's_largest_move_Å": 1.6, "lesser_sites_passed": 2}, {"top_eV": 2.6, "neighbours_at_the_top_Å": "O 2.04, O 2.04, O 2.14, O 2.19, Zn 2.56", "next_site_eV": 0.75, "neighbours_there_Å": "O 2.13, O 2.19, O 2.21, O 2.24, O 2.47, Zn 2.54, Zn 2.56", "guest_moves_Å": 2.6, "film's_largest_move_Å": 1.2, "lesser_sites_passed": 3}, {"top_eV": 2.23, "neighbours_at_the_top_Å": "O 2.07, O 2.08, O 2.20, Zn 2.42, Zn 2.46, Zn 2.59", "next_site_eV": 1.86, "neighbours_there_Å": "O 2.10, O 2.15, O 2.21, O 2.36, Zn 2.38, Zn 2.39, Zn 2.52", "guest_moves_Å": 2.0, "film's_largest_move_Å": 1.7, "lesser_sites_passed": 1}, {"top_eV": 2.47, "top_is": "the highest point of a pull or a band, as no saddle converged", "neighbours_at_the_top_Å": "O 1.96, O 1.99, O 2.24, Zn 2.35, Zn 2.41, Zn 2.58", "next_site_eV": 1.51, "neighbours_there_Å": "O 2.00, O 2.12, O 2.18, Zn 2.45, Zn 2.50, Zn 2.52, O 2.53", "guest_moves_Å": 2.0, "film's_largest_move_Å": 1.3}], "film's_bonds_changed_at_the_end": {"broken": {"Zn–O": 6}, "made": {"Zn–O": 6}}, "lasting_change_in_the_film_eV": -0.36}}}, "doubts": ["Some of these results are doubtful; see the notes after them."], "notes_on_the_results": {"doubts": ["At the highest top in cell 2, in r²SCAN, r²SCAN+rVV10, PBEsol, HSE06 and DD-PBE0, an electron lies in the film, away from the guest.", "At the highest top in cell 2, the state in HSE06 and DD-PBE0 has a moment of about 2 μB, but the structure was found with 0.", "At the highest top in cell 2, the state in r²SCAN and r²SCAN+rVV10 has opposite spins on different atoms, but the structure was found without spin.", "At the highest top in cell 2, the program questions the state or energy in HSE06 and DD-PBE0 (gap_may_close)."]}, "run_times": ["further relaxations at one charge, in r²SCAN at the searches' cutoff, in our DFT code, 2 runs (113 atoms): 84 to 141 s each on one H200.", "a stretch of the search for hops, in r²SCAN at the searches' cutoff, in our DFT code, 4 runs (113 atoms): 404 to 2,825 s each on one H200.", "searches for saddles and their ends with a learned potential, and not DFT, 4 runs (113 atoms): 848 to 907 s each on one shared H100.", "saddles from proposed paths, in r²SCAN at the searches' cutoff, in our DFT code, 2 runs (113 atoms): 230 to 351 s each on one H200.", "bands that could complete a lower chain, in r²SCAN at the searches' cutoff, in our DFT code, 2 runs (113 atoms): 29 to 42 s each on one H100.", "a stretch of the search for hops, in r²SCAN at the searches' cutoff, in our DFT code (113 atoms): 569 s on one H100.", "single points in r²SCAN, with the search for lower states, in our DFT code, 8 runs (112 to 113 atoms): 100 to 2,014 s each on 8 vCPUs (AMD EPYC, AMD EPYC 9755).", "single points in r²SCAN, then r²SCAN+rVV10, then PBEsol, with the search for lower states, in our DFT code, 6 runs (113 atoms): 213 to 749 s each on 8 vCPUs (AMD EPYC, AMD EPYC 9755).", "single points in HSE06, then DD-PBE0, with the search for lower states, in our DFT code, 2 runs (113 atoms): 34 to 38 s each on one H200.", "single points in HSE06, then DD-PBE0, with the search for lower states, in our DFT code, 2 runs (113 atoms): 71 to 74 s each on one H100.", "relaxations of the film with the guest taken out, in r²SCAN at the searches' cutoff, in our DFT code, 2 runs (112 atoms): 329 to 382 s each on 4 vCPUs (AMD EPYC, AMD EPYC 9755).", "single points in HSE06, then DD-PBE0, with the search for lower states, in our DFT code, 2 runs (113 atoms): 4,659 to 4,895 s each on 16 vCPUs (Intel Xeon)."]}